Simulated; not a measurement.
{"series": "surface segregation, as the cover changes (dopant: In; crystal: Ge; face: (001)-2×1; in a cell of four dimers)", "what_changes": "the cover", "about": "These values are gathered from the members' own records, and the series may have further members that aren't given here. A pair of members is compared in the methods that have both. The methods disagree on it if two put it in opposite orders, each by more than any stated margin, and it's otherwise too close to tell if one is within that margin. Signs are counted likewise. A percentage is null where the mean size is within the margin. Agreement between methods doesn't show that they're right.", "quantities": [{"quantity": "the segregation energy from a deep layer to the lowest site in the outermost layer of the atoms that it replaces, with any cover left in place, in eV", "methods_and_checks": ["Plane-wave PAW DFT on slabs in the DFT code, with no zero-point terms. The structures were relaxed with r²SCAN+rVV10, and any other method is a single point on those. This sort of step missed our check against measurements. Against 6 measured segregation enthalpies on Si(001) and Ge(001), r²SCAN+rVV10 was off by 0.29 eV on average (53% of their mean size), and too low in 4. On the same structures the error was 0.30 eV (53%) in HSE06-D3(BJ), 0.26 eV (47%) in rev-vdW-DF2, 0.28 eV (51%) in RPBE. Of 9 differences over 0.3 eV between those cases, r²SCAN+rVV10 had the right sign in 8, and was off by 0.39 eV (72%) on average. The references are all one laboratory's, from growth that may not have reached equilibrium, and no compound was checked. RPBE has no dispersion term, so can put a state that dispersion binds, as it does a large adsorbed molecule, far too high. The methods' agreement is therefore also counted without it. "], "members": [{"member": "Cl", "r²SCAN+rVV10": -0.57, "HSE06-D3(BJ)": -0.53, "rev-vdW-DF2": -0.55, "RPBE": -0.59}, {"member": "H", "r²SCAN+rVV10": -0.09, "HSE06-D3(BJ)": -0.08, "rev-vdW-DF2": -0.15, "RPBE": -0.21}, {"member": "none", "note": "Its own record lists a doubt.", "r²SCAN+rVV10": -0.95, "HSE06-D3(BJ)": -0.97, "rev-vdW-DF2": -0.88, "RPBE": -0.96}], "agreement": {"margin": 0.03, "all methods but RPBE": {"on_each_member's_sign": {"agree": 3, "disagree": 0}, "on_each_pair's_order": {"agree": 3, "disagree": 0}}, "all methods": {"on_each_member's_sign": {"agree": 3, "disagree": 0}, "on_each_pair's_order": {"agree": 3, "disagree": 0}}, "HSE06-D3(BJ) against r²SCAN+rVV10": {"on_each_member's_sign": {"agree": 3, "disagree": 0}, "on_each_pair's_order": {"agree": 3, "disagree": 0}, "mean_difference": 0.01, "mean_absolute_difference_as_percent_of_the_mean_size": 4.3, "mean_absolute_difference_in_changes_between_members_as_percent_of_their_mean_size": 7.0}, "rev-vdW-DF2 against r²SCAN+rVV10": {"on_each_member's_sign": {"agree": 3, "disagree": 0}, "on_each_pair's_order": {"agree": 3, "disagree": 0}, "mean_difference": 0.01, "mean_absolute_difference_as_percent_of_the_mean_size": 9.3, "mean_absolute_difference_in_changes_between_members_as_percent_of_their_mean_size": 15.1}, "RPBE against r²SCAN+rVV10": {"on_each_member's_sign": {"agree": 3, "disagree": 0}, "on_each_pair's_order": {"agree": 3, "disagree": 0}, "mean_difference": -0.05, "mean_absolute_difference_as_percent_of_the_mean_size": 9.3, "mean_absolute_difference_in_changes_between_members_as_percent_of_their_mean_size": 12.8}}}, {"quantity": "the segregation energy from a deep layer to the lowest site in the second outermost layer of the atoms that it replaces, with any cover left in place, in eV", "methods_and_checks": ["Plane-wave PAW DFT on slabs in the DFT code, with no zero-point terms. The structures were relaxed with r²SCAN+rVV10, and any other method is a single point on those. This sort of step missed our check against measurements. Against 6 measured segregation enthalpies on Si(001) and Ge(001), r²SCAN+rVV10 was off by 0.29 eV on average (53% of their mean size), and too low in 4. On the same structures the error was 0.30 eV (53%) in HSE06-D3(BJ), 0.26 eV (47%) in rev-vdW-DF2, 0.28 eV (51%) in RPBE. Of 9 differences over 0.3 eV between those cases, r²SCAN+rVV10 had the right sign in 8, and was off by 0.39 eV (72%) on average. The references are all one laboratory's, from growth that may not have reached equilibrium, and no compound was checked. RPBE has no dispersion term, so can put a state that dispersion binds, as it does a large adsorbed molecule, far too high. The methods' agreement is therefore also counted without it. "], "members": [{"member": "Cl", "r²SCAN+rVV10": -0.07, "HSE06-D3(BJ)": -0.06, "rev-vdW-DF2": -0.07, "RPBE": -0.05}, {"member": "H", "r²SCAN+rVV10": -0.08, "HSE06-D3(BJ)": -0.06, "rev-vdW-DF2": -0.08, "RPBE": -0.09}, {"member": "none", "note": "Its own record lists a doubt.", "r²SCAN+rVV10": -0.33, "HSE06-D3(BJ)": -0.33, "rev-vdW-DF2": -0.32, "RPBE": -0.34}], "agreement": {"margin": 0.03, "all methods but RPBE": {"on_each_member's_sign": {"agree": 3, "disagree": 0}, "on_each_pair's_order": {"agree": 2, "disagree": 0, "too_close_to_tell": 1}}, "all methods": {"on_each_member's_sign": {"agree": 3, "disagree": 0}, "on_each_pair's_order": {"agree": 2, "disagree": 0, "too_close_to_tell": 1}}, "HSE06-D3(BJ) against r²SCAN+rVV10": {"on_each_member's_sign": {"agree": 3, "disagree": 0}, "on_each_pair's_order": {"agree": 2, "disagree": 0, "too_close_to_tell": 1}, "mean_difference": 0.01, "mean_absolute_difference_as_percent_of_the_mean_size": 6.3, "mean_absolute_difference_in_changes_between_members_as_percent_of_their_mean_size": 7.7}, "rev-vdW-DF2 against r²SCAN+rVV10": {"on_each_member's_sign": {"agree": 3, "disagree": 0}, "on_each_pair's_order": {"agree": 2, "disagree": 0, "too_close_to_tell": 1}, "mean_difference": 0.00333, "mean_absolute_difference_as_percent_of_the_mean_size": 2.1, "mean_absolute_difference_in_changes_between_members_as_percent_of_their_mean_size": 3.8}, "RPBE against r²SCAN+rVV10": {"on_each_member's_sign": {"agree": 3, "disagree": 0}, "on_each_pair's_order": {"agree": 2, "disagree": 0, "too_close_to_tell": 1}, "mean_difference": 0.0, "mean_absolute_difference_as_percent_of_the_mean_size": 8.3, "mean_absolute_difference_in_changes_between_members_as_percent_of_their_mean_size": 11.5}}}, {"quantity": "the segregation energy from a deep layer to a bare top site, whose covering atom goes to the gas as half a molecule, in eV", "methods_and_checks": ["Plane-wave PAW DFT on slabs in the DFT code, with no zero-point terms. The structures were relaxed with r²SCAN+rVV10, and any other method is a single point on those. This sort of step missed our check against measurements. Against 6 measured segregation enthalpies on Si(001) and Ge(001), r²SCAN+rVV10 was off by 0.29 eV on average (53% of their mean size), and too low in 4. On the same structures the error was 0.30 eV (53%) in HSE06-D3(BJ), 0.26 eV (47%) in rev-vdW-DF2, 0.28 eV (51%) in RPBE. Of 9 differences over 0.3 eV between those cases, r²SCAN+rVV10 had the right sign in 8, and was off by 0.39 eV (72%) on average. The references are all one laboratory's, from growth that may not have reached equilibrium, and no compound was checked. RPBE has no dispersion term, so can put a state that dispersion binds, as it does a large adsorbed molecule, far too high. The methods' agreement is therefore also counted without it. "], "members": [{"member": "Cl", "r²SCAN+rVV10": 1.35, "HSE06-D3(BJ)": 1.12, "rev-vdW-DF2": 1.36, "RPBE": 1.13}, {"member": "H", "r²SCAN+rVV10": -0.14, "HSE06-D3(BJ)": -0.33, "rev-vdW-DF2": -0.05, "RPBE": -0.11}], "agreement": {"margin": 0.03, "all methods but RPBE": {"on_each_member's_sign": {"agree": 2, "disagree": 0}, "on_each_pair's_order": {"agree": 1, "disagree": 0}}, "all methods": {"on_each_member's_sign": {"agree": 2, "disagree": 0}, "on_each_pair's_order": {"agree": 1, "disagree": 0}}, "HSE06-D3(BJ) against r²SCAN+rVV10": {"on_each_member's_sign": {"agree": 2, "disagree": 0}, "on_each_pair's_order": {"agree": 1, "disagree": 0}, "mean_difference": -0.21, "mean_absolute_difference_as_percent_of_the_mean_size": 28.2, "mean_absolute_difference_in_changes_between_members_as_percent_of_their_mean_size": 2.7}, "rev-vdW-DF2 against r²SCAN+rVV10": {"on_each_member's_sign": {"agree": 2, "disagree": 0}, "on_each_pair's_order": {"agree": 1, "disagree": 0}, "mean_difference": 0.05, "mean_absolute_difference_as_percent_of_the_mean_size": 6.7, "mean_absolute_difference_in_changes_between_members_as_percent_of_their_mean_size": 5.4}, "RPBE against r²SCAN+rVV10": {"on_each_member's_sign": {"agree": 2, "disagree": 0}, "on_each_pair's_order": {"agree": 1, "disagree": 0}, "mean_difference": -0.095, "mean_absolute_difference_as_percent_of_the_mean_size": 16.8, "mean_absolute_difference_in_changes_between_members_as_percent_of_their_mean_size": 16.8}}}]}